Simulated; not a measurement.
{"formula": "CaAg2Al3", "space_group": "P6/mmm", "property": "relaxed structure and formation energy", "method": {"name": "r²SCAN", "program": "dft", "known_error": "On alloys and other crystals with few anions or none in our tests, it missed measured formation enthalpies by 0.05 eV per atom and volumes by 1.5% on average. Its competing phases and elements may have used one too. Put on one zero, their energies agreed within 0.13 meV per atom in nine of ten, but about one magnetic run in fifty ended in another state."}, "notes": ["A learned potential took the relaxation's first steps, and DFT finished it. No distortion of lower symmetry was looked for, except any that an order of spins or orbitals brings, so the crystal may be unstable against one.", "The hull is built from a list of measured and predicted phases of these elements, in the same method. Most of those were relaxed by a learned potential and then loosely by DFT, which in a few left the potential's cell as it was.", "In our tests the cohesive energies of 22 transition metals missed by 0.4 eV per atom on average, and a compound carries its elements' errors in proportion.", "The states at the Fermi level are averaged over about 0.1 eV.", "The formation energy is relative to fcc Ca, fcc Ag and fcc Al.", "Our list of phases has no other structure of this formula, so none was compared."], "structure": {"cell": {"a": 5.505, "c": 4.387}, "sites": [["Ca", "1a", 0, 0, 0], ["Ag", "2c", "1/3", "2/3", 0], ["Al", "3g", 0.5, 0, 0.5]], "relaxed_in": "r²SCAN", "before_relaxation": {"source": "a calculated one from the Alexandria database", "space_group": "P6/mmm", "cell": {"a": 5.544, "c": 4.416}, "sites": [["Ca", "1a", 0, 0, 0], ["Ag", "2c", "1/3", "2/3", 0], ["Al", "3g", 0.5, 0, 0.5]]}}, "values": {"formation_energy_eV_per_atom": -0.302, "energy_above_hull_meV_per_atom": 0, "cohesive_energy_eV_per_atom": 3.4, "band_gap_eV": 0.0, "states_at_fermi_level_per_eV_per_atom": 0.25, "unenhanced_sommerfeld_coefficient_mJ_per_K2_per_mol_of_atoms": 0.6, "density_g_per_cm3": 4.86, "volume_Å3_per_atom": 19.19, "magnetic_order": "none", "dimensions_of_bonding": 3, "is_polar": false, "nearest_neighbours_Å": {"Ag–Al": 2.71, "Ca–Ag": 3.18}, "neighbours": {"Ca": "6 Ag at 3.18 Å and 12 Al at 3.52 Å", "Ag": "6 Al at 2.71 Å, 3 Ca at 3.18 Å and 3 Ag at 3.18 Å", "Al": "4 Ag at 2.71 Å, 4 Al at 2.75 Å and 4 Ca at 3.52 Å [distorted icosahedron]"}, "lowest_mixture_of_other_formulas": [{"formula": "Ca2Ag5Al5", "space_group": "Pmmm", "share_of_atoms": 0.667, "formation_energy_eV_per_atom": -0.287, "structure_is_by_analogy": true}, {"formula": "CaAgAl3", "space_group": "I4mm", "share_of_atoms": 0.278, "formation_energy_eV_per_atom": -0.298, "structure_is_by_analogy": true}, {"formula": "Al", "share_of_atoms": 0.056}], "energy_above_that_mixture_meV_per_atom": -28}, "notes_on_the_results": {"notes": ["The relaxed crystal is itself among the listed phases, one from Alexandria.", "No lower state came from starting with parallel spins."]}, "run_times": {"relaxation_and_ground_state": ["The learned potential PET-MAD, first guess at the structure, which DFT may not use (6 atoms): 14 s on 4 vCPUs (AMD EPYC).", "r²SCAN single point, 5 runs (6 atoms): from 6 s (392 k-points, light settings) to 10 s (891 k-points) on 4 vCPUs (AMD EPYC), summing to 41 s.", "r²SCAN relaxation (6 atoms, 441 k-points, 5 steps): 9 s on 4 vCPUs (AMD EPYC).", "r²SCAN single point with band energies (6 atoms, 441 k-points, bands at 166 k-points): 9 s on 4 vCPUs (AMD EPYC).", "Together these used 4.9 vCPU-minutes."]}}